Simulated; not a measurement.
{"formula": "AgCoO2", "space_group": "P6_3/mmc", "property": "point defect", "of": {"defect": "N on O's site", "site": ["O", "4f", "1/3", "2/3", 0.1639]}, "method": {"name": "r²SCAN supercell at one k-point, searched from several starting structures in PBEsol, corrected for its size, and set against HSE06's band edges", "program": "VASP 6.6.1, with our DFT code for the band edges and the permittivity, and pydefect 0.10.1 for the correction", "known_error": "Twenty-four acceptors' levels were 0.26 eV from measured ones on average, and mostly too deep; formation energies were 0.5 eV off for Schottky and Frenkel pairs, nearly all in halides, and a like calculation of neutral oxygen vacancies was 0.8 eV off."}, "notes": ["Charges from +1 to −1 were calculated, in a supercell of 144 atoms whose images lie 8.6 Å apart. There, at one mean-value k-point, away from Γ, VASP relaxed nine defect structures with PBEsol, and then, with r²SCAN, the best at each charge that the defect held. A relaxation stops, often at its first step in the second functional, once it is predicted to gain under 4 meV more in the first or 8 meV in the second, and that gain is counted. One that runs out of steps may have up to 50 meV left. The size correction (after Kumagai and Oba) uses a static permittivity of 11.2 to 13.1 by axis. Of two sites it is on the one that is lowest at a charge of −1, by 0.00 eV in PBEsol. Its other charges were started only there, and on another site its levels may differ.", "N₂ and O₂ are taken as no richer than at 1000 K and 1 bar, and all else is at 0 K.", "Only the nearest neighbours are listed, so longer bonds may be left out. The host's Co may turn high-spin beside a defect, which wasn't sought, so lower states may have been missed. HSE06 may make the gap of a non-magnetic compound of Co far too wide, as it does pyrite's by over 1 eV, so levels may lie nearer one edge or both than is given. The edges' error also passes into the formation energies of charged states, and of those with a shallow or localised carrier.", "The remaining notes are on the crystal's structure and ground state.", "r²SCAN puts Cu's and Ag's filled d levels too high, so such a compound's gap is typically 0.8 to 1.5 eV too narrow, and can close."], "caution": "Some of these results are doubtful; see the notes after them.", "values": {"host_band_gap_eV": 2.76, "stable_charges": null, "transition_levels": [{"charges": "0/-1", "above_valence_band_eV": null, "below_conduction_band_eV": null}], "formation_energy_with_fermi_level_at_valence_band_top_eV": {"0": null, "-1": 4.64}, "formation_energy_with_fermi_level_in_mid_gap_eV": null, "growth_for_these_energies": {"favours_the_defect": "most", "chemical_potentials_from_elements_at_0_K_eV": {"N": -1.03, "O": -1.21}, "in_equilibrium_with": ["elemental Ag", "N₂ gas at 1000 K and 1 bar", "solid Co₃O₄ from the Materials Project"]}, "unpaired_electrons": {"0": 1, "-1": 0}}, "structure": {"cell": {"a": 2.859, "c": 24.565}, "sites": [["Ag", "2a", 0, 0, 0], ["Ag", "2c", "1/3", "2/3", 0.25], ["Co", "4f", "1/3", "2/3", 0.625], ["O", "4e", 0, 0, 0.0861], ["O", "4f", "1/3", "2/3", 0.1639]], "relaxed_in": "r²SCAN", "starting_structure": "a calculated one from the Materials Project"}, "ground_state": {"method": "r²SCAN", "program": "our DFT code", "energy_above_hull_meV_per_atom": 0, "magnetic_order": "none"}, "notes_on_the_results": {"notes": ["Aligned by the mean electrostatic potential, HSE06's valence-band top lies 1.18 eV below r²SCAN's, and its conduction-band bottom 0.53 eV above r²SCAN's, whose gap is 1.04 eV with the supercell's settings. Unless it is said below, a deep level stays put while those edges move, so its depth changes by that edge's shift.", "It isn't clear whether one of its orbitals shifts with a band edge from r²SCAN to HSE06, which leaves its donor level (between 1.58 and 2.76 eV below the conduction-band bottom) unsettled.", "At a charge of −1, it has 3 Co at 1.87 Å and 1 Ag at 2.07 Å, where O had 3 Co at 1.91 Å and 1 Ag at 2.12 Å. At a charge of 0, with one unpaired electron and 65% of the atoms' spin on three Co and one N, it has 3 Co at 1.85 Å and 1 Ag at 2.10 Å, where O had 3 Co at 1.91 Å and 1 Ag at 2.12 Å.", "The following capture's numbers are only for information, and aren't settled, since the energy of one of its two charges isn't. At a charge of −1 the defect can capture a hole from the valence-band top, which frees 1.57 eV. The atoms then move, by 0.7 amu^½ Å in mass-weighted distance, and give 0.10 eV to phonons, so the emission peaks at 1.47 eV. They relax too little within the cell for the phonons' energy to be told from noise, but by a classical estimate the band is 0.17 eV wide at half its height at 300 K. As it came, that energy is 62 meV, for a Huang–Rhys factor of 1.5, which is only for information. The two states' parabolas cross 5.7 eV up, which is the classical barrier to capture without light. Any error in HSE06's gap passes into these energies. With so little relaxation the barrier can't be told from noise either. In our tests in GaN, this method's emission peaks were 0.15 to 0.9 eV too low.", "This method gives each carrier all of its band edge's move from r²SCAN to HSE06, or none of it, though a carrier may really take a part. Carriers that several atoms near the defect share are given none, which may leave the calculated state too low at a charge of 0. Carriers in a wide orbital are given all of it, which raises the calculated state by 2.4 eV at a charge of +1, and may be too much. So the energy at a charge of +1 or 0 turns on that, and isn't settled. That leaves the list of stable charges and the level (0/−1) unsettled.", "These numbers aren't settled, and are only for information. The charges that came out stable are 0 and −1. With the Fermi level at the valence-band top, the formation energy came out at 4.26 eV at a charge of +1 and 3.07 eV at 0. Counted from the valence-band top, the runs put the level (0/−1) at 1.57 eV. In mid-gap the formation energy came out at 3.07 eV."]}, "run_times": {"this_property": ["Our DFT code, r²SCAN single point (16 atoms, 64 k-points): 5 s on 4 vCPUs (AMD EPYC).", "Our DFT code, HSE06 single point with band energies (16 atoms, 200 k-points, bands at 4 k-points): 2.2 min on 16 vCPUs (Intel Xeon).", "Our DFT code, r²SCAN single point with band energies (16 atoms, 200 k-points, bands at 4 k-points): 9 s on 4 vCPUs (AMD EPYC).", "Our DFT code, r²SCAN DFPT Γ-point phonons, permittivity and Born charges with their ground state (16 atoms, 242 k-points, further k-points of its own for the field's response): 3.3 min on 16 vCPUs (Intel Xeon).", "pydefect, finite-size charge corrections, 10 runs: 2 to 3 s each on 4 vCPUs, summing to 23 s.", "Its runs, timed or not, include those on the perfect crystal, and any on an element, but not those behind its hull of competing phases."]}}